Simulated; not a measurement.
{"formula": "AlTi4Se8", "space_group": "F-43m", "property": "orbital make-up of the electronic states", "method": {"name": "r²SCAN, with Löwdin's projections of the states", "program": "our DFT code", "known_error": "In our tests on 61 crystals, our DFT code and VASP agreed within 0.05 eV on a centre and 1 point on a share nine times in ten, but another choice of orbitals often changes a share by 10 to 60% of itself, and typically moves a centre by 0.1 eV, or by 0.3 for an early metal's d and 0.7 for a metal's p."}, "notes": ["Our DFT code projects the states on free atoms' orbitals, made orthogonal by Löwdin's method, and our own script averages over energy, so counts and shares are approximate.", "A shell's centre is the mean energy of the middle 80% of its filled states, over all its element's atoms, and its marks are the means around their 10% and 90% points. Its count includes its share of the bonds, so a formally empty shell has one too.", "Energies are from the Fermi level, and states are counted down to −17 eV. A shell may have gaps between its marks, so its centre is a mean and needn't be a level. Weight in a distant band can pull a mark far out, and the centre too.", "Densities of states are of both spins, and are converged to about 5%, except beside narrow peaks and in dips. Those at the Fermi level are averaged over about 0.1 eV, so beside a steep edge they take in its tail.", "The rest of the states lies in shells that aren't named, such as most elements' outer s, or in no orbital, as between the atoms. Most metals' empty p shells aren't projected on, so their neighbours' counts and shares take in part of that weight.", "These states are calculated without spin–orbit coupling, which would split Se 4p.", "The remaining notes are on the crystal's structure and ground state.", "r²SCAN can give a metal moments that are too large, or that the real one lacks, and can choose the wrong order."], "caution": "The crystal's structure or ground state is in some doubt; see the notes after the results.", "values": {"filled_shells": {"Al 3p": {"electrons_per_atom": 1.6, "centre_eV": null, "lower_mark_eV": null, "upper_mark_eV": -2.7}, "Ti 3d": {"electrons_per_atom": 2.7, "centre_eV": -2.59, "lower_mark_eV": -6.6, "upper_mark_eV": -0.2}, "Se 4p": {"electrons_per_atom": 4.6, "centre_eV": -3.36, "lower_mark_eV": -5.2, "upper_mark_eV": -1.8}}, "states_at_the_fermi_level_per_eV_per_atom": 0.18, "mean_states_per_eV_per_atom_in_ranges_from_the_fermi_level": {"−1.5 to 0 eV": 0.23, "−0.3 to 0 eV": 0.55, "0 to 0.3 eV": 0.6, "0 to 1.5 eV": 0.7}, "shares_at_the_fermi_level_percent": {"Ti 3d": 86, "Se 4p": 10, "Al 3p": 1, "the rest": 3}, "states_at_the_fermi_level_per_eV_per_atom_of_its_element": {"Al 3p": 0.018, "Ti 3d": 0.52, "Se 4p": 0.031}}, "structure": {"cell": {"a": 10.492}, "sites": [["Al", "4a", 0, 0, 0], ["Ti", "16e", 0.3895, 0.3895, 0.3895], ["Se", "16e", 0.1326, 0.1326, 0.1326], ["Se", "16e", 0.6266, 0.6266, 0.6266]], "relaxed_in": "r²SCAN", "starting_structure": "a calculated one, made by putting other elements into a structure from the Materials Project or the Crystallography Open Database and relaxing it with the learned potential PET-OMat"}, "ground_state": {"method": "r²SCAN", "program": "our DFT code", "energy_above_hull_meV_per_atom": 0, "magnetic_order": "antiferromagnetic"}, "notes_on_the_results": {"notes": ["Part of Al 3p lies far down, among the s bands, which pull its lower mark down to −13.8 eV, and can pull its centre too, which comes out at −7.24 eV, so neither is given as a value.", "Within 1.5 eV of the Fermi level the density of states, per eV and atom and averaged over about 0.1 eV, is highest (1.89) at +1.10 eV. It stays above half of that from +1.02 to +1.23 eV. Within 1.5 eV of the Fermi level it is lowest (0.006) at −0.80 eV.", "The remaining notes are on the crystal's structure and ground state.", "The ground state's bands, in r²SCAN, touch or overlap only slightly, and that functional can close a real gap."]}, "run_times": {"this_property": ["Our DFT code, r²SCAN single point with density of states (26 atoms, 100 k-points, 567-point k-mesh for the density of states, spin-polarised): 2.6 min on 16 vCPUs (AMD EPYC)."]}}